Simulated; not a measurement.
{"formula": "Ba3Sc4O9", "space_group": "R-3m", "property": "relaxed structure and formation energy", "method": {"name": "r²SCAN", "program": "dft", "known_error": "On oxides and halides in our tests, it missed measured formation enthalpies by 0.07 eV per atom and volumes by 1% on average. Its competing phases and elements may have used one too. Put on one zero, their energies agreed within 0.13 meV per atom in nine of ten, but about one magnetic run in fifty ended in another state."}, "notes": ["A learned potential took the relaxation's first steps, and DFT finished it. No distortion of lower symmetry was looked for, except any that an order of spins or orbitals brings, so the crystal may be unstable against one.", "The hull is built from a list of measured and predicted phases of these elements, in the same method. Most of those were relaxed by a learned potential and then loosely by DFT, which in a few left the potential's cell as it was.", "In our tests the cohesive energies of 22 transition metals missed by 0.4 eV per atom on average, and a compound carries its elements' errors in proportion.", "A label such as Ba1 counts that element's sites, in the structure's order.", "The formation energy is relative to bcc Ba, hcp Sc (ferromagnetic in r²SCAN, unlike the real metal; the moments lower that metal by about 40 meV per Sc atom) and O₂ molecules.", "The gap in r²SCAN is typically 20 to 30% too narrow, by our tests."], "caution": "Some of these results are doubtful; see the notes after them.", "structure": {"cell": {"a": 5.789, "c": 23.816}, "sites": [["Ba", "3a", 0, 0, 0], ["Ba", "6c", 0, 0, 0.4211], ["Sc", "6c", 0, 0, 0.1577], ["Sc", "6c", 0, 0, 0.2821], ["O", "9e", 0.5, 0, 0], ["O", "18h", 0.1614, 0.8386, 0.7769]], "relaxed_in": "r²SCAN", "before_relaxation": {"source": "a calculated one, made by putting other elements into a structure from the Materials Project or the Crystallography Open Database and relaxing it with the learned potential PET-OMat", "space_group": "R-3m", "cell": {"a": 5.846, "c": 24.043}, "sites": [["Ba", "3a", 0, 0, 0], ["Ba", "6c", 0, 0, 0.4212], ["Sc", "6c", 0, 0, 0.157], ["Sc", "6c", 0, 0, 0.2819], ["O", "9e", 0.5, 0, 0], ["O", "18h", 0.1615, 0.8385, 0.7769]]}}, "values": {"formation_energy_eV_per_atom": -3.521, "energy_above_hull_meV_per_atom": 0, "cohesive_energy_eV_per_atom": 6.51, "band_gap_eV": 3.97, "gap_is_direct": false, "least_direct_gap_eV": 4.22, "density_g_per_cm3": 5.3, "volume_Å3_per_atom": 14.4, "magnetic_order": "none", "dimensions_of_bonding": 3, "is_polar": false, "nearest_neighbours_Å": {"Sc–O": 2.06, "Ba–O": 2.68}, "neighbours": {"Ba1": "12 O (6 at 2.89 and 6 at 3.14 Å) [BaO₁₂ cuboctahedron]", "Ba2": "9 O (3 at 2.68 and 6 at 2.94 Å)", "Sc1": "6 O (3 at 2.06 and 3 at 2.25 Å) [ScO₆ trigonal prism]", "Sc2": "6 O (3 at 2.07 and 3 at 2.14 Å) [ScO₆ octahedron, angles 82 to 95°]", "O1": "2 Sc at 2.07 Å (180° apart) and 4 Ba (2 at 2.68 and 2 at 2.89 Å)", "O2": "3 Sc (1 at 2.06, 1 at 2.14 and 1 at 2.25 Å) and 3 Ba (2 at 2.94 and 1 at 3.14 Å)"}, "shortest_distances_of_other_pairs_Å": {"Sc–Sc": 2.96, "Ba–Sc": 3.31, "Ba–Ba": 3.76}, "lowest_mixture_of_other_formulas": [{"formula": "BaSc2O4", "space_group": "C2/c", "share_of_atoms": 0.656, "formation_energy_eV_per_atom": -3.602, "structure_is_from": "the Materials Project"}, {"formula": "Ba3Sc2O6", "space_group": "I4/mmm", "share_of_atoms": 0.344, "formation_energy_eV_per_atom": -3.325, "structure_is_from": "OQMD"}], "energy_above_that_mixture_meV_per_atom": -14}, "notes_on_the_results": {"notes": ["Through its 12 O, Ba1 shares faces with 6 Ba and 8 Sc, and corners with 6 Ba and 6 Sc. Through its 9 O, Ba2 shares faces with 3 Ba and 4 Sc, edges with 6 Sc, and corners with 9 Ba. Through its 6 O, Sc1 shares faces with 1 Ba and 1 Sc, edges with 6 Ba and 3 Sc, and corners with 3 Ba and 3 Sc (Sc–O–Sc 172°). Through its 6 O, Sc2 shares faces with 7 Ba and 1 Sc, and corners with 6 Sc (Sc–O–Sc 172 to 180°).", "Another structure of this formula, one built by analogy with a form of Ba₃Lu₄O₉, in space group R-3, is level with the crystal, and has nearly the same volume.", "No moments survive from a start with parallel spins.", "The band gap is indirect, from the zone-boundary point k = (0, 0, 1.5) to the zone-boundary point k = (0.5, 0, 0.5). The least direct gap lies at a point near k = (0, 0, 0.2). Here k is in the reciprocal axes of the conventional cell."]}, "run_times": {"relaxation_and_ground_state": ["The learned potential PET-MAD, first guess at the structure, which DFT may not use (16 atoms): 16 s on 4 vCPUs (AMD EPYC).", "r²SCAN single point, 2 runs (16 atoms): 5 s (49 k-points, spin-polarised) and 12 s (196 k-points) on 4 vCPUs.", "r²SCAN relaxation (16 atoms, 49 k-points, 5 steps): 36 s on 4 vCPUs (AMD EPYC 7R43).", "r²SCAN single point with band energies, 3 runs (16 atoms, 49 k-points): from 9 s (bands at 40 k-points) to 10 s (bands at 25 k-points) on 4 vCPUs (AMD EPYC), summing to 29 s.", "Together these used 6.5 vCPU-minutes."]}}